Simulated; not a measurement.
{"material": "amorphous ScYO₃ on GaN", "family": "amorphous insulators on GaN and silicon carbide", "design": {"channel": "GaN", "host": "Y", "guest": "Sc", "share": 0.5, "nitrogen": 0}, "what": "one cell of amorphous ScYO₃", "formula": "Sc20Y20O60", "method": "Quenched from the melt with the learned potential PET-MAD, which also gave the vibrations, and relaxed with its cell in r²SCAN (our DFT code). The gap with vibrations is from one snapshot, so its difference from the gap at rest is noisy. A gap is at Γ. It passes over one filled level for every 20 anions, and up to as many empty ones that are spread over fewer than ten atoms. The optical permittivity is from r²SCAN in VASP.", "check_against_measurements": {"summary": "Barriers for holes were compared with 18 photoemission values from three groups, mostly of simple oxides on GaN. A change of insulator within one group's values was 0.63 eV off, against 1.03 eV for predicting no change, but among the metal oxides alone it was hardly better than predicting no change. Barriers for electrons failed the same check (1.6 eV off, no better than no change), and oxynitrides, the interface's own dipole and the other properties are unchecked.", "properties": {"barrier for holes": {"bar": "missed, with an error in a change of 0.63 eV, where 0.5 was allowed and predicting no change gives 1.03", "least_change_taken_as_resolved": "0.65 eV"}}, "failed": {"barrier for electrons": "an error in a change of 1.63 eV, against a bar of 0.50 and 1.60 for predicting no change"}}, "known_limit": "Against 12 measured cases on GaN and SiC, ten of this method's conduction edges were within about 0.8 eV, as often high as low. MgO's was about 3 eV too low, and that of an oxide of Al and Ti 1.5 eV too high. So a change in the barrier for electrons between insulators was no better than predicting none.", "caveats": ["By our own rule, a cell is partly crystallised if its cations' strongest Bragg peak is over half a perfect crystal's. Glassy ones have 0.15 to 0.4 of it, and some lie between.", "The hybrid's gaps of these glasses can miss those of real films by about 2 eV either way. Silica's is 9.9 eV against a measured 8.9 (Afanas'ev and Stesmans, 2000), and MgO's barriers on GaN are 2.3 eV for holes and 0.1 for electrons, against a measured 1.2 and 2.8 (Supardan and colleagues, 2019)."], "quench_ps": 13.8, "partly_crystallised": true, "density_g_cm3": 4.362, "optical_permittivity_zz": 3.934, "gap_ev": {"r2scan": 3.86, "hse06": 4.881, "dielectric_dependent_pbe0": 5.659, "dielectric_dependent_pbe0_with_vibrations": 5.514}, "cations": {"Sc": {"anions_around": 5.5, "median_bond_angstrom": 2.094}, "Y": {"anions_around": 6.25, "median_bond_angstrom": 2.289}}, "largest_force_left_ev_angstrom": 0.035, "structure_from_learned_potential": {"lattice_angstrom": [[11.154, 0.0, 0.0], [0.0, 11.154, 0.0], [0.0, 0.0, 11.154]], "sites_fractional": [["Sc", 0.9856, 0.4403, 0.6494], ["O", 0.2167, 0.8763, 0.1923], ["O", 0.0255, 0.7333, 0.3598], ["Y", 0.0202, 0.3712, 0.3106], ["Sc", 0.17, 0.0292, 0.2958], ["Y", 0.6138, 0.8258, 0.4717], ["Y", 0.3997, 0.3467, 0.9362], ["Sc", 0.7914, 0.674, 0.6927], ["O", 0.9439, 0.5441, 0.0302], ["O", 0.9685, 0.2854, 0.1413], ["O", 0.6919, 0.5229, 0.1006], ["Sc", 0.2089, 0.8102, 0.0178], ["O", 0.4577, 0.9861, 0.2402], ["Y", 0.3355, 0.8828, 0.5827], ["O", 0.4572, 0.7242, 0.5202], ["Y", 0.5601, 0.3731, 0.1999], ["Sc", 0.2905, 0.5112, 0.1692], ["O", 0.6511, 0.785, 0.9724], ["Sc", 0.13, 0.2294, 0.0395], ["Y", 0.1833, 0.6408, 0.4392], ["O", 0.8878, 0.7972, 0.8033], ["O", 0.7316, 0.5796, 0.8334], ["Y", 0.3693, 0.5786, 0.6993], ["O", 0.1399, 0.5169, 0.2726], ["Y", 0.9042, 0.8812, 0.4055], ["Sc", 0.9293, 0.1998, 0.8208], ["O", 0.4466, 0.488, 0.0702], ["O", 0.6951, 0.8251, 0.6519], ["Y", 0.8147, 0.1529, 0.2552], ["Sc", 0.2009, 0.0239, 0.8421], ["Sc", 0.9656, 0.9719, 0.0816], ["O", 0.895, 0.2819, 0.6628], ["Y", 0.6541, 0.8874, 0.1419], ["O", 0.2205, 0.3856, 0.0556], ["Sc", 0.3862, 0.8082, 0.222], ["Sc", 0.5541, 0.0738, 0.3631], ["O", 0.5107, 0.4729, 0.8154], ["Sc", 0.663, 0.3859, 0.7792], ["O", 0.3758, 0.9935, 0.7406], ["O", 0.4101, 0.7669, 0.0546], ["Sc", 0.8232, 0.9389, 0.7084], ["O", 0.2709, 0.1935, 0.8999], ["O", 0.7071, 0.981, 0.3379], ["O", 0.566, 0.7461, 0.2749], ["O", 0.0545, 0.3231, 0.8692], ["Y", 0.0132, 0.1664, 0.542], ["Y", 0.8326, 0.7026, 0.9681], ["O", 0.8988, 0.0032, 0.5571], ["O", 0.3455, 0.2438, 0.6232], ["O", 0.7699, 0.7296, 0.4104], ["O", 0.7235, 0.2728, 0.132], ["O", 0.6276, 0.2323, 0.3503], ["Y", 0.1139, 0.5028, 0.9268], ["O", 0.0431, 0.0806, 0.9633], ["O", 0.62, 0.3084, 0.622], ["Y", 0.6748, 0.1549, 0.9746], ["Sc", 0.9041, 0.6143, 0.4531], ["O", 0.8826, 0.2616, 0.4072], ["O", 0.8143, 0.7557, 0.1647], ["O", 0.5108, 0.0031, 0.5202], ["O", 0.3318, 0.512, 0.5157], ["O", 0.9837, 0.0118, 0.2672], ["O", 0.7908, 0.0724, 0.8192], ["O", 0.5514, 0.0095, 0.0156], ["O", 0.5544, 0.2378, 0.8414], ["O", 0.2648, 0.4469, 0.8033], ["Y", 0.7255, 0.3633, 0.4762], ["O", 0.9383, 0.7464, 0.5832], ["Sc", 0.4566, 0.5749, 0.3966], ["Sc", 0.8327, 0.4001, 0.0582], ["O", 0.1896, 0.6333, 0.0587], ["Sc", 0.7182, 0.6259, 0.2541], ["O", 0.0921, 0.1201, 0.7232], ["Sc", 0.0611, 0.7464, 0.72], ["O", 0.1571, 0.847, 0.8362], ["O", 0.2193, 0.9566, 0.4515], ["O", 0.1234, 0.3324, 0.5979], ["Y", 0.2804, 0.3291, 0.4637], ["O", 0.6213, 0.4992, 0.3626], ["O", 0.4436, 0.7123, 0.8099], ["Y", 0.499, 0.1519, 0.6735], ["O", 0.7954, 0.0271, 0.0944], ["O", 0.7923, 0.3154, 0.9012], ["O", 0.4796, 0.2345, 0.084], ["O", 0.39, 0.4134, 0.3062], ["Y", 0.5484, 0.6145, 0.9551], ["O", 0.3296, 0.656, 0.2996], ["O", 0.0156, 0.8077, 0.0427], ["Sc", 0.2019, 0.2774, 0.7469], ["O", 0.2275, 0.1348, 0.16], ["O", 0.0202, 0.5783, 0.7654], ["Sc", 0.3881, 0.0816, 0.0918], ["O", 0.0432, 0.5092, 0.4902], ["O", 0.8142, 0.5173, 0.587], ["O", 0.3075, 0.9644, 0.9768], ["Y", 0.4688, 0.883, 0.8913], ["O", 0.2175, 0.7197, 0.6223], ["O", 0.8763, 0.5232, 0.2927], ["Y", 0.0202, 0.6574, 0.1795], ["O", 0.1367, 0.2146, 0.3842]]}, "structure_after_r2scan": {"lattice_angstrom": [[11.069, 0.139, 0.044], [0.139, 11.091, -0.018], [0.044, -0.018, 11.28]], "sites_fractional": [["Sc", 0.9841, 0.4421, 0.6498], ["O", 0.2138, 0.8791, 0.1896], ["O", 0.0228, 0.7342, 0.3599], ["Y", 0.0212, 0.3703, 0.3093], ["Sc", 0.169, 0.0313, 0.2953], ["Y", 0.6104, 0.8271, 0.4704], ["Y", 0.4013, 0.3459, 0.9365], ["Sc", 0.7893, 0.6755, 0.6942], ["O", 0.9448, 0.5431, 0.0316], ["O", 0.9704, 0.2861, 0.1413], ["O", 0.6913, 0.5219, 0.1023], ["Sc", 0.2093, 0.8086, 0.0171], ["O", 0.4574, 0.9884, 0.2379], ["Y", 0.3314, 0.8834, 0.5839], ["O", 0.4557, 0.7248, 0.5194], ["Y", 0.5607, 0.3734, 0.1992], ["Sc", 0.2899, 0.5106, 0.1694], ["O", 0.65, 0.7831, 0.9738], ["Sc", 0.1297, 0.2311, 0.0378], ["Y", 0.1817, 0.6427, 0.4394], ["O", 0.8857, 0.7974, 0.8017], ["O", 0.7343, 0.5802, 0.8338], ["Y", 0.3707, 0.5762, 0.7007], ["O", 0.1393, 0.5167, 0.2732], ["Y", 0.9017, 0.8849, 0.4064], ["Sc", 0.932, 0.198, 0.8204], ["O", 0.4472, 0.4861, 0.0703], ["O", 0.6924, 0.83, 0.65], ["Y", 0.8134, 0.1536, 0.2571], ["Sc", 0.2003, 0.0225, 0.844], ["Sc", 0.9692, 0.9749, 0.0841], ["O", 0.8937, 0.2844, 0.6649], ["Y", 0.6536, 0.8873, 0.142], ["O", 0.2215, 0.3857, 0.0545], ["Sc", 0.3853, 0.8086, 0.2206], ["Sc", 0.5516, 0.0763, 0.361], ["O", 0.5132, 0.4709, 0.8173], ["Sc", 0.6654, 0.3782, 0.7783], ["O", 0.377, 0.9922, 0.741], ["O", 0.4109, 0.7644, 0.0554], ["Sc", 0.8238, 0.9396, 0.7051], ["O", 0.2729, 0.1919, 0.9006], ["O", 0.7063, 0.9814, 0.3372], ["O", 0.5646, 0.7478, 0.2756], ["O", 0.0548, 0.3236, 0.8706], ["Y", 0.0156, 0.1669, 0.543], ["Y", 0.834, 0.7034, 0.9664], ["O", 0.8992, 0.007, 0.557], ["O", 0.348, 0.244, 0.6242], ["O", 0.7694, 0.7325, 0.4081], ["O", 0.7255, 0.2722, 0.1313], ["O", 0.6291, 0.2329, 0.3493], ["Y", 0.1145, 0.5035, 0.927], ["O", 0.0434, 0.0815, 0.9624], ["O", 0.6208, 0.3048, 0.6215], ["Y", 0.6758, 0.1531, 0.9762], ["Sc", 0.9031, 0.6159, 0.4536], ["O", 0.884, 0.2621, 0.4069], ["O", 0.8135, 0.7524, 0.1635], ["O", 0.5064, 0.0056, 0.5156], ["O", 0.3332, 0.5131, 0.517], ["O", 0.9827, 0.0139, 0.2683], ["O", 0.7929, 0.0727, 0.8176], ["O", 0.5519, 0.0078, 0.0129], ["O", 0.5568, 0.235, 0.8395], ["O", 0.2666, 0.445, 0.8037], ["Y", 0.7245, 0.3636, 0.477], ["O", 0.9363, 0.7483, 0.5837], ["Sc", 0.4551, 0.5752, 0.3967], ["Sc", 0.8336, 0.3987, 0.0568], ["O", 0.1896, 0.6324, 0.0596], ["Sc", 0.7182, 0.6247, 0.2545], ["O", 0.0932, 0.1199, 0.7238], ["Sc", 0.0602, 0.7466, 0.7198], ["O", 0.1566, 0.8452, 0.837], ["O", 0.2156, 0.9566, 0.4508], ["O", 0.124, 0.3311, 0.6011], ["Y", 0.2803, 0.331, 0.4669], ["O", 0.6216, 0.4994, 0.3624], ["O", 0.4409, 0.7096, 0.8117], ["Y", 0.5018, 0.1475, 0.6739], ["O", 0.7955, 0.0256, 0.0959], ["O", 0.7927, 0.313, 0.9029], ["O", 0.4832, 0.2332, 0.0829], ["O", 0.3895, 0.4127, 0.3072], ["Y", 0.5495, 0.6119, 0.957], ["O", 0.3279, 0.6576, 0.2993], ["O", 0.0138, 0.8088, 0.0423], ["Sc", 0.2045, 0.2766, 0.7481], ["O", 0.2251, 0.1358, 0.1586], ["O", 0.0214, 0.5787, 0.765], ["Sc", 0.3883, 0.0819, 0.0888], ["O", 0.0453, 0.5083, 0.4902], ["O", 0.8124, 0.5202, 0.5855], ["O", 0.3069, 0.9626, 0.9767], ["Y", 0.4707, 0.8809, 0.8905], ["O", 0.2162, 0.7212, 0.6206], ["O", 0.8771, 0.5243, 0.2944], ["Y", 0.0173, 0.6584, 0.1801], ["O", 0.1402, 0.2145, 0.3865]]}, "run_times": ["r²SCAN and HSE06 on the channel's crystal in our DFT code (4 atoms): 11 s on 16 vCPUs (Intel Xeon).", "melt, quench and vibrations of the glass with PET-MAD, 6 runs (100 atoms): 1,968 to 2,043 s each on 4 vCPUs (AMD EPYC).", "r²SCAN relaxation of the glass in our DFT code, 6 runs (100 atoms): 74 to 296 s each on 16 vCPUs (AMD EPYC).", "levels of the glass in our DFT code, once with HSE06 and twice with dielectric-dependent PBE0, 6 runs (100 atoms): 212 to 437 s each on 16 vCPUs (AMD EPYC, Intel Xeon).", "melt and quench of the insulator on the channel with PET-MAD, 10 runs (282 atoms): 798 to 1,576 s each on 16 vCPUs (AMD EPYC, Intel Xeon).", "r²SCAN relaxation of the stack in our DFT code, 10 runs (372 atoms): 363 to 992 s each on 16 vCPUs (AMD EPYC, Intel Xeon)."]}